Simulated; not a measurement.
{"formula": "TbHo3S6", "space_group": "P2_1/m", "property": "point defect", "of": {"defect": "Tb on Ho's site", "site": ["Ho", "2e", 0.682, 0.25, 0.0032]}, "method": {"name": "DD-RSH-CAM supercell at one k-point, with the atoms held where r²SCAN left them after a search in PBEsol, and corrected for its size, with the 4f electrons of Tb held in the core, as many as Tb³⁺ has", "program": "VASP 6.6.1, with our DFT code for the band gap and the permittivities, and pydefect 0.10.1 for the correction", "known_error": "This sort of defect wasn't checked systematically, but donors' levels deeper than 0.1 eV were 0.4 eV from measured ones on average, and anion vacancies' 0.2 eV; any level at which the 4f shell of Tb gains or loses an electron is missing, and so is any charge that needs one."}, "notes": ["An electron that might trap itself beside it wasn't sought. This Tb has no valence electron left to give once the defect's charge is 0, so at +2 the further holes are on the host's atoms. Only the nearest neighbours are listed, so longer bonds may be left out.", "The remaining notes are on the crystal's structure and ground state.", "Tb and Ho are calculated as trivalent, with their 4f electrons held in the core, so those moments and levels are left out. Their PAW files are pslibrary's, regenerated with an added f projector that was set by agreement with VASP.", "The gap in r²SCAN is typically 20 to 30% too narrow, by our tests."], "caution": "Some of these results are doubtful; see the notes after them.", "structure": {"cell": {"a": 10.966, "b": 3.925, "c": 11.233, "beta": 108.77}, "sites": [["Tb", "2e", 0.0452, 0.25, 0.1913], ["Ho", "2e", 0.1611, 0.25, 0.5843], ["Ho", "2e", 0.4343, 0.25, 0.3317], ["Ho", "2e", 0.682, 0.25, 0.0032], ["S", "2e", 0.1122, 0.25, 0.9626], ["S", "2e", 0.3973, 0.25, 0.5623], ["S", "2e", 0.4774, 0.25, 0.1127], ["S", "2e", 0.7433, 0.25, 0.7757], ["S", "2e", 0.8077, 0.25, 0.2509], ["S", "2e", 0.9184, 0.25, 0.5975]], "relaxed_in": "r²SCAN", "starting_structure": "a calculated one from the Alexandria database"}, "values": {"host_band_gap_eV": 2.19, "stable_charges": null, "transition_levels": [{"charges": "+2/0", "above_valence_band_eV": null, "below_conduction_band_eV": null}]}, "ground_state": {"method": "r²SCAN", "program": "our DFT code", "energy_above_hull_meV_per_atom": 3, "magnetic_order_without_4f_moments": "none"}, "notes_on_the_results": {"notes": ["Charges from +2 to −2 were calculated, in a supercell of 60 atoms whose images lie 11.0 Å apart. There, at one mean-value k-point, away from Γ, VASP relaxed 18 defect structures with PBEsol, and then, with r²SCAN, the best at each charge that the defect held. A relaxation stops, often at its first step in the second functional, once it is predicted to gain under 4 meV more in the first or 8 meV in the second, and that gain is counted. One that runs out of steps may have up to 50 meV left. The size correction (after Kumagai and Oba) uses a static permittivity of 14.6 to 17.7 by axis. Of three sites it is on the one that is lowest at a charge of 0, by 0.05 and 0.07 eV in PBEsol. Its other charges were started only there, and on another site its levels may differ.", "VASP then ran DD-RSH-CAM on two of the defect's structures and on the perfect cell, with the atoms held. Those are the states that were stable in r²SCAN or might become so, and the hybrid hasn't tested any other charge. The valence-band top is the perfect cell's highest level, moved by r²SCAN's step from its k-point to the true top, and the gap of 2.2 eV is DD-RSH-CAM's by our DFT code. The 4f electrons of Tb and Ho are held in the core, so any band edge, level or trapping that they would bring is left out. DD-RSH-CAM's share of exact exchange falls from 100% at short range to 16% at long range, which is the inverse of the crystal's electronic permittivity, and is half way between at 0.4 Å.", "As the Fermi level rises through the gap, the defect's charge seems to go from +2 to 0. (+2/0) isn't settled: at a charge of +1, its electron might trap itself in so polar a crystal, and no distortion that would trap it was calculated. Whatever that state's energy, the charges +2 and 0 cross 0.13 eV above the valence-band top and 2.07 eV below the conduction-band bottom. The charge of 0 may not be stable at all, since the state at a charge of +1 may lie lower. No negative state was found to be stable in the gap.", "Counting from the valence-band top, the study from r²SCAN's energies, in HSE06's gap of 1.9 eV, has no level in the gap.", "At a charge of 0, it has 7 S at 2.69 to 2.94 Å, where Ho had 7 S at 2.67 to 2.92 Å. At a charge of +2, it has 7 S at 2.59 to 3.06 Å, where Ho had 7 S at 2.67 to 2.92 Å, and lies 0.4 Å off the site, and 2 S atoms have moved 0.7 to 0.8 Å off their sites, and two S have formed a bond of 2.15 Å."]}, "run_times": {"this_property": ["Our DFT code, r²SCAN DFPT permittivity and Born charges with their ground state (20 atoms, 48 k-points, 336-point k-mesh for the field's response in a reduced basis): 8.6 min on 16 vCPUs (Intel Xeon).", "Our DFT code, RPA@r²SCAN dielectric matrix at one q-point with its ground state (20 atoms, 2 k-points, 1,909 empty bands, 150 eV screening cutoff): 1.8 min on 16 vCPUs (Intel Xeon).", "Our DFT code, DD-RSH-CAM single point (20 atoms, 48 k-points): 3.8 min on 32 vCPUs (Intel Xeon).", "Our DFT code, r²SCAN single point (20 atoms, 24 k-points): 16 s on 4 vCPUs (Intel Xeon).", "Our DFT code, HSE06 single point (20 atoms, 48 k-points): 2.0 min on 32 vCPUs (Intel Xeon).", "Our DFT code, r²SCAN single point with band energies (20 atoms, 48 k-points, bands at 4 k-points): 31 s on 4 vCPUs (Intel Xeon).", "Our DFT code, r²SCAN DFPT Γ-point phonons, permittivity and Born charges with their ground state (20 atoms, 48 k-points, 336-point k-mesh for the field's response in a reduced basis): 26 min on 16 vCPUs (Intel Xeon).", "pydefect, finite-size charge corrections, 21 runs: 2 to 4 s each on 4 vCPUs, summing to 48 s.", "Its runs, timed or not, include those on the perfect crystal, and the semilocal search for the defect's structures."]}}